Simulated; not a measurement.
{"step": "HCHO* → HCO* + H*", "face": "IrAl(110)", "about": "Part of a network of reactions for the thermal atomic layer deposition of IrAl on itself. The slab was cut from the crystal at rev-vdW-DF2's lattice (a = 3.006 Å), and is 6.5 Å thick, with its lowest 50% of atoms held and Al and Ir outermost. In rev-vdW-DF2 it had the lowest surface energy, by only 1 to 3%, of 8 endings of 5 low-index faces that aren't polar, each in its smallest cell, at chemical potentials midway between those of the film's equilibria with its two neighbouring solids. In rev-vdW-DF2's tests of this slab with Cl, CO and an adatom, a finer k-mesh than the energies' moved an energy of adsorption by up to 0.04 eV (2.2%), a wider cell (where the site was the same) by 0.02 eV (1.0%), and more held layers by 0.08 eV (4.1%), where the percentages are of those energies' mean size.", "method": "Plane-wave PAW DFT in our DFT code. rev-vdW-DF2 made the structures and vibrations, from starts that learned potentials proposed, and r²SCAN+rVV10, optB88-vdW and RPBE are single points on those structures. optB88-vdW is close kin to rev-vdW-DF2, so their agreement shows little, and RPBE has no dispersion, so it binds large fragments too weakly. A star marks what is adsorbed. Each fragment is alone in its cell on a clean face, where a film that grows is crowded and rough. Energies are electronic, with no zero-point energy unless they say so. The slab is Al32Ir32, with its lowest 32 atoms held, in a cell of 1.02 nm² by 22.5 Å, with a dipole correction. Its k-mesh is 2×2 shifted for structures and 3×3 for energies, which are extrapolated from a Gaussian smearing of 0.2 eV. Each energy had a search for lower electronic states. rev-vdW-DF2's also tested for a magnet, and the other methods have spin only where it found one. Wavenumbers are with the slab held still, so by the reduced mass the stretch of a bond to one of its atoms is too low, by up to about half where that atom is much the lighter. Reactants and products are each at their lowest found, and apart, from runs that aren't among those timed here. Free molecules and solids were relaxed in rev-vdW-DF2 too, in cells and meshes of their own, and each method has one cutoff for them and the slab. Atoms count as bonded within 1.22 times the sum of their covalent radii plus 0.1 Å, and hollows of different stacking aren't told apart.", "search": "The learned potential PET-MAD began 18 scans and 40 guesses with the bonds half made, and refined the lowest, which it also tried at 24 other places. Another learned potential climbed from 32 copies of the lowest tops. DFT tried 2 of the lowest paths, and a lower one may exist. Moves between sites and conformers are taken to be faster than the step. One calculator jumped between all these structures, which is the likely cause of any warning on its trajectory's energy.", "known_errors": ["Against 15 barriers of small molecules on Ru, Rh, Ir and NiAl, derived from measurements (three are those of functionals that match molecular beams, one of them RPBE), the mean absolute error was 0.41 eV (46% of the mean size) in rev-vdW-DF2, 0.50 (55%) in r²SCAN+rVV10, 0.35 (39%) in optB88-vdW and 0.16 (18%) in RPBE. On average rev-vdW-DF2 put the 7 from the gas 0.56 eV (77%) too low, the 5 splittings on the surface 0.29 eV (31%) too low and the 3 recombinations 0.28 eV (22%) too high. In rev-vdW-DF2, 29 differences between them of over 0.2 eV (0.87 on average) were 58% off, and 86% had the right sign. So rev-vdW-DF2 missed our pass mark (0.2 eV and 25%, with differences under 50% off and 85% right in sign). RPBE met it. Trends between faces are barely tested. No measured case had a halogen, a precursor or a large ligand, or was on Mo or a silicide.", "A random 162 steps were searched again on PET-MAD alone, about three times as hard and from another seed. In rev-vdW-DF2 its top was over 0.1 eV lower (about 14% of a typical barrier) in 24, and that much higher in 11. Only 10 of the lower ones were converged saddles that lead to the products, and those were at most 0.5 eV lower.", "As a test of the program alone, VASP made r²SCAN+rVV10 single points on the same structures for 1099 steps of smaller fragments without spin. Its barriers differed from our DFT code's by a mean 0.004 eV (0.6% of their mean size), and by at most 0.03."], "outcome": "The top is a saddle that was converged on DFT's forces, with a negative curvature along its mode. DFT relaxations from its two sides gave the structures before and after it. Those could stop at 0.05 eV/Å, so either may be a shelf and no true minimum.", "top_above_the_reactants_eV": {"rev-vdW-DF2": 0.56, "r²SCAN+rVV10": 0.66, "optB88-vdW": 0.55, "RPBE": 0.49, "range": "0.17 eV, 30% of their mean size (0.11 eV without RPBE)"}, "top_above_the_free_molecule_eV": {"rev-vdW-DF2": -0.8, "r²SCAN+rVV10": -0.93, "optB88-vdW": -0.79, "RPBE": -0.09, "range": "0.84 eV, 129% of their mean size (0.14 eV without RPBE)", "signs": "agree"}, "reaction_energy_eV": {"rev-vdW-DF2": -0.54, "r²SCAN+rVV10": -0.57, "optB88-vdW": -0.52, "RPBE": -0.69, "range": "0.17 eV, 29% of their mean size (0.05 eV without RPBE)", "signs": "agree"}, "rates": {"about": "By transition-state theory, at kT/h over the highest in free energy of the top and the two sides, with no tunnelling, diffusion or count of equivalent paths. Where two fragments meet, a constant is per site, and is to be multiplied by both coverages. The adsorbate's atoms vibrate harmonically on a rigid slab, with imaginary modes and those under 50 cm⁻¹ raised to that, which understates the entropy of what is loosely bound.", "°C": [200, 300, 400], "forward": {"rev-vdW-DF2_zero_point_change_to_the_top_eV": -0.09, "rev-vdW-DF2_prefactor_over_the_top_at_300_°C_per_s": "9.6e+12", "log10_rate_constant_per_s": {"rev-vdW-DF2": [7.9, 8.9, 9.5], "r²SCAN+rVV10": [6.9, 8.0, 8.8], "optB88-vdW": [8.0, 8.9, 9.6], "RPBE": [8.6, 9.4, 10.0], "range": [1.7, 1.4, 1.2], "range_without_RPBE": [1.1, 0.9, 0.8]}}, "backward": {"rev-vdW-DF2_zero_point_change_to_the_top_eV": 0.05, "rev-vdW-DF2_prefactor_over_the_top_at_300_°C_per_s": "1.7e+12", "log10_rate_constant_per_s": {"rev-vdW-DF2": [0.0, 2.1, 3.6], "r²SCAN+rVV10": [-1.3, 1.0, 2.7], "optB88-vdW": [0.4, 2.4, 3.9], "RPBE": [-0.8, 1.5, 3.0], "range": [1.7, 1.4, 1.2], "range_without_RPBE": [1.7, 1.4, 1.2]}}, "from_the_gas": {"about": "Of an ideal gas that is trapped at every collision, and then either leaves or takes this step, on 15 sites a nm².", "collisions_per_site_and_s_at_10_Pa": [15000.0, 13000.0, 12000.0], "log10_chance_per_collision": {"rev-vdW-DF2": [0.0, 0.0, 0.0], "r²SCAN+rVV10": [0.0, 0.0, 0.0], "optB88-vdW": [0.0, 0.0, 0.0], "RPBE": [-3.7, -3.8, -3.8], "range": [3.7, 3.8, 3.8], "range_without_RPBE": [0.0, 0.0, 0.0]}}}, "in_rev-vdW-DF2": {"apart": {"HCHO*": "C to 1 Ir; O to 1 Al and 1 Ir", "HCO*": "C to 1 Al and 1 Ir; O to 1 Al", "H*": "H to 1 Ir"}, "along_the_path": {"before": {"eV_against_the_top_on_the_structures_mesh": -0.34, "parting_C1–H2_Å": 1.1, "bonded": "C to 2 Al and 1 Ir; O to 1 Al"}, "top": {"eV_against_the_top_on_the_structures_mesh": 0.0, "parting_C1–H2_Å": 1.16, "bonded": "C to 1 Al and 1 Ir; O to 1 Al"}, "after": {"eV_against_the_top_on_the_structures_mesh": -1.09, "parting_C1–H2_Å": 2.97, "bonded": "C to 1 Al and 1 Ir; H to 1 Ir; O to 1 Al"}}, "at_the_top": {"bonds_to_the_slab_Å": {"C1–Ir(s)": [2.16], "C1–Al(s)": [2.45], "O4–Al(s)": [1.8]}, "own_bonds_Å": {"C1–H2": 1.16, "C1–H3": 1.1, "C1–O4": 1.37}, "bader_charge_e": -0.83, "bader_charges_e": {"C1": 0.4, "H2": -0.03, "H3": 0.06, "O4": -1.25}, "work_function_eV": {"clean": 5.22, "with_it": 5.26}, "d_band_centre_of_the_bonded_atoms_when_clean_eV": -1.69, "largest_move_of_a_slab_atom_Å": 0.29, "wavenumbers_cm-1": "193i 171 196 394 455 561 967 1123 1158 1334 2170 2921", "structure_Å": "C1 0.00 0.00 1.73; H2 -0.23 -1.14 1.73; H3 0.73 0.17 2.55; O4 -1.17 0.70 1.88; Al(s) -1.78 0.67 0.19; Ir(s) 0.98 0.43 -0.14"}}, "notes": ["No barrier was sought between the gas and its adsorbed state."], "run_times": ["a search for a fragment's poses with the learned potential PET-MAD (68 atoms): 118 s on 16 vCPUs (AMD EPYC).", "a search for a step's saddles with the learned potential PET-MAD (68 atoms): 535 s on 16 vCPUs (AMD EPYC).", "rev-vdW-DF2 search for a saddle and its ends in our DFT code, with the learned potential PET-MAD choosing the steps (68 atoms): 449 s on 16 vCPUs (AMD EPYC).", "rev-vdW-DF2 relaxation of a slab in our DFT code (64 atoms): 18 s on 16 vCPUs (AMD EPYC).", "rev-vdW-DF2 single point on a slab in our DFT code, with a search for lower electronic states, 3 runs (64 to 68 atoms): 18 to 192 s each on 16 vCPUs (AMD EPYC).", "r²SCAN+rVV10 single point on a slab in our DFT code, with a search for lower electronic states, 2 runs (64 to 68 atoms): 67 to 292 s each on 16 vCPUs (AMD EPYC, Intel Xeon).", "optB88-vdW single point on a slab in our DFT code, with a search for lower electronic states, 2 runs (64 to 68 atoms): 24 to 140 s each on 16 vCPUs (AMD EPYC, Intel Xeon).", "RPBE single point on a slab in our DFT code, with a search for lower electronic states, 2 runs (64 to 68 atoms): 18 to 100 s each on 16 vCPUs (AMD EPYC, Intel Xeon).", "searches for saddles and their ends with a learned potential, and not DFT (68 atoms): 23 s on one shared H100.", "rev-vdW-DF2 force constants of an adsorbate by finite differences in our DFT code (68 atoms): 255 s on 16 vCPUs (AMD EPYC)."]}